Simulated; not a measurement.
{"formula": "Hf4Ir3Zn", "space_group": "I4/mmm", "property": "relaxed structure and formation energy", "method": {"name": "r²SCAN", "program": "dft", "known_error": "On alloys and other crystals with few anions or none in our tests, it missed measured formation enthalpies by 0.05 eV per atom and volumes by 1.5% on average. Its competing phases and elements may have used any of our builds. Put on one zero, their energies agreed within 0.13 meV per atom in nine of ten, but about one magnetic run in fifty ended in another state."}, "notes": ["A learned potential took the relaxation's first steps, and DFT finished it. No distortion of lower symmetry was looked for, except any that an order of spins or orbitals brings, so the crystal may be unstable against one.", "The values with spin–orbit coupling rest on a further run, with no atom moved. All the others leave it out.", "The hull is built from a list of measured and predicted phases of these elements, in the same method. Most of those were relaxed by a learned potential and then loosely by DFT, which in a few left the potential's cell as it was.", "In our tests the cohesive energies of 22 transition metals missed by 0.4 eV per atom on average, and a compound carries its elements' errors in proportion.", "The states at the Fermi level are averaged over about 0.1 eV.", "A label such as Ir1 counts that element's sites, in the structure's order.", "The formation energy is relative to hcp Hf, fcc Ir and hcp Zn.", "Our list of phases has no other structure of this formula, so none was compared."], "values": {"formation_energy_eV_per_atom": -0.813, "energy_above_hull_meV_per_atom": 64, "cohesive_energy_eV_per_atom": 6.85, "band_gap_eV": 0.0, "states_at_fermi_level_per_eV_per_atom": 0.43, "unenhanced_sommerfeld_coefficient_mJ_per_K2_per_mol_of_atoms": 1.02, "density_g_per_cm3": 15.77, "volume_Å3_per_atom": 17.85, "magnetic_order": "none", "formation_energy_with_spin_orbit_eV_per_atom": -0.816, "band_gap_with_spin_orbit_eV": 0.0, "states_at_fermi_level_with_spin_orbit_per_eV_per_atom": 0.43, "dimensions_of_bonding": 3, "is_polar": false, "nearest_neighbours_Å": {"Hf–Ir": 2.67, "Hf–Zn": 2.85}, "neighbours": {"Hf": "6 Ir (2 at 2.67, 2 at 2.85 and 2 at 3.05 Å), 2 Zn at 2.85 Å and 6 Hf (4 at 3.28, 1 at 3.31 and 1 at 3.32 Å)", "Ir1": "8 Hf at 2.85 Å and 4 Zn at 3.28 Å", "Ir2": "8 Hf (4 at 2.67 and 4 at 3.05 Å) and 1 Zn at 2.99 Å", "Zn": "8 Hf at 2.85 Å and 6 Ir (2 at 2.99 and 4 at 3.28 Å)"}, "shortest_distances_of_other_pairs_Å": {"Ir–Ir": 3.35}, "lowest_mixture_of_other_formulas": [{"formula": "Hf2Ir", "space_group": "Pnma", "share_of_atoms": 0.375, "formation_energy_eV_per_atom": -0.812, "structure_is_from": "OQMD"}, {"formula": "HfIrZn", "space_group": "Cmcm", "share_of_atoms": 0.375, "formation_energy_eV_per_atom": -0.824, "structure_is_from": "OQMD"}, {"formula": "HfIr", "space_group": "Cmcm", "share_of_atoms": 0.25, "formation_energy_eV_per_atom": -1.053, "structure_is_by_analogy": true}], "energy_above_that_mixture_meV_per_atom": 64}, "structure": {"cell": {"a": 4.639, "c": 13.271}, "sites": [["Hf", "8g", 0, 0.5, 0.1252], ["Ir", "2a", 0, 0, 0], ["Ir", "4e", 0, 0, 0.2748], ["Zn", "2b", 0, 0, 0.5]], "relaxed_in": "r²SCAN", "before_relaxation": {"source": "a calculated one from the Alexandria database", "space_group": "I4/mmm", "cell": {"a": 4.669, "c": 13.247}, "sites": [["Hf", "8g", 0, 0.5, 0.1256], ["Ir", "2a", 0, 0, 0], ["Ir", "4e", 0, 0, 0.2726], ["Zn", "2b", 0, 0, 0.5]]}}, "notes_on_the_results": {"notes": ["No lower state came from starting with parallel spins."]}, "run_times": {"relaxation_and_ground_state": ["The learned potential PET-MAD, first guess at the structure, which DFT may not use (8 atoms): 22 s on 4 vCPUs (AMD EPYC).", "r²SCAN single point, 5 runs (8 atoms): from 7 s (243 k-points, light settings) to 16 s (800 k-points) on 4 vCPUs (Intel Xeon), summing to 52 s.", "r²SCAN relaxation (8 atoms, 256 k-points, 5 steps): 14 s on 4 vCPUs (Intel Xeon).", "r²SCAN relaxation (8 atoms, 800 k-points, 4 steps): 14 s on 16 vCPUs (Intel Xeon).", "r²SCAN single point with band energies (8 atoms, 288 k-points, bands at 153 k-points): 19 s on 4 vCPUs (Intel Xeon).", "r²SCAN single point with density of states (8 atoms, 147 k-points, 1,176-point k-mesh for the density of states): 13 s on 4 vCPUs (Intel Xeon).", "r²SCAN+SOC single point with density of states (8 atoms, 147 k-points, 1,176-point k-mesh for the density of states): 20 s on 16 vCPUs (Intel Xeon).", "Together these used 17 vCPU-minutes."]}}